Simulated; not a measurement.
{"formula": "LaYIr2Ga4", "space_group": "Amm2", "property": "Bader charges", "method": {"name": "r²SCAN, with Bader's analysis of the density", "program": "our DFT code", "known_error": "In our tests on over 100 crystals, our DFT code's and VASP's mean charges of an element differed by 0.01 e in the median, and by about 0.3 e at most, in perchlorates, where our DFT code's match a calculation with all the electrons."}, "notes": ["Sites are numbered by element in the order of the structure's list, and are given only where an element's atoms differ by 0.05 e or more.", "A Bader charge is not an oxidation state: in a salt it's usually smaller, and in an alloy it also counts how the atoms share the space.", "Our own script averages the atoms' charges, and gives any maximum of the density on a bond between two like atoms of a non-metal or metalloid to those atoms.", "Electrons between the atoms, as in an electride, count as an atom's unless the density has a maximum there.", "The values leave out spin–orbit coupling."], "structure": {"cell": {"a": 7.071, "b": 4.247, "c": 10.308}, "sites": [["La", "2a", 0, 0, 0], ["Y", "2b", 0.5, 0, 0.1449], ["Ir", "2a", 0, 0, 0.2777], ["Ir", "2b", 0.5, 0, 0.8612], ["Ga", "4c", 0.2012, 0, 0.7204], ["Ga", "4c", 0.3114, 0, 0.4221]], "relaxed_in": "r²SCAN", "starting_structure": "a calculated one from the Open Quantum Materials Database"}, "values": {"mean_charges_e": {"La": 1.47, "Y": 1.73, "Ir": -1.66, "Ga": 0.03}, "charges_of_unlike_sites_e": {"Ir1": -1.54, "Ir2": -1.78}, "mean_basin_volumes_Å3": {"La": 20.9, "Y": 15.8, "Ir": 24.5, "Ga": 17.3}}, "ground_state": {"method": "r²SCAN", "program": "our DFT code", "energy_above_hull_meV_per_atom": 63, "magnetic_order": "none"}, "run_times": {"this_property": ["Our DFT code, r²SCAN single point with Bader charges (8 atoms, 576 k-points): 50 s on 4 vCPUs (AMD EPYC)."]}}